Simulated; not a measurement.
{"formula": "Cs2NiMnS4", "space_group": "Fddd", "property": "plasma frequency and Fermi velocity", "method": {"name": "r²SCAN+rVV10", "program": "The DFT code and BoltzTraP2 26.3.1", "known_error": "In our tests on 28 metals, its plasma frequencies missed the measured ones by 13% in the median and were mostly too high, most of all in the magnets Fe and FeSn, at 1.7 and 2.6 times the measured."}, "notes": ["BoltzTraP2 interpolated the bands from 237 irreducible k-points. The sums over the Fermi surface are at 300 K, without spin–orbit coupling. The plasma frequency is Drude's, unscreened. All electrons are taken to have one mean free path λ, which isn't calculated. Correlations that make electrons heavier are left out.", "These are the figures of the magnetic order that is given, and can change much with that order.", "The remaining notes are on the crystal's structure and ground state.", "Without a U, r²SCAN+rVV10 can turn an insulating sulfide or selenide with moments into a metal, as r²SCAN did GaV₄S₈ in our tests, though most such metals had no gap in HSE06 either.", "r²SCAN+rVV10 can give a metal moments that are too large, or that the real one lacks, and can choose the wrong order."], "caution": "Some of these results are doubtful; see the notes after them.", "values": {"plasma_frequency_eV": 1.79, "rms_fermi_velocity_1e5_m_per_s": 3.18, "resistivity_times_mean_free_path_1e-16_ohm_m2": 52.4, "lowest_plasma_frequency_eV": 0.07, "highest_plasma_frequency_eV": 3.06, "resistivity_times_mean_free_path_along_best_axis_1e-16_ohm_m2": 18.0, "resistivity_times_mean_free_path_along_worst_axis_1e-16_ohm_m2": null}, "structure": {"origin_choice": 2, "cell": {"a": 5.502, "b": 13.53, "c": 24.192}, "sites": [["Cs", "16g", 0.125, 0.125, 0.3013], ["Ni", "8a", 0.125, 0.125, 0.125], ["Mn", "8b", 0.125, 0.125, 0.625], ["S", "32h", 0.1227, 0.2856, 0.825]], "relaxed_in": "r²SCAN+rVV10", "starting_structure": "a calculated one from the Alexandria database"}, "ground_state": {"method": "r²SCAN+rVV10", "program": "dft", "energy_above_hull_meV_per_atom": 44, "magnetic_order": "antiferromagnetic", "kind_of_order_is_decided_in_this_method": false}, "notes_on_the_results": {"notes": ["The plasma frequency is 3.06 eV along a, 0.46 along b and 0.07 along c, with a root mean square of 1.79. On their own k-mesh, these sums have 0.34 states per eV and atom at the Fermi level.", "The resistivity times λ is 18.0 × 10⁻¹⁶ Ω m² along a, 545 along b and 28000 along c, with a harmonic mean of 52.4. A product of over 999 isn't given as a value, since it is only rough, and the k-mesh's noise can make it far too low.", "A plasma frequency under 0.2 eV may be mostly the k-mesh's noise.", "Its free electrons move almost only along one direction. Such a metal often opens a gap by a Peierls distortion, which needs a larger cell or less symmetry than the relaxation allows.", "The remaining notes are on the crystal's structure and ground state.", "The magnetic order is undecided, since the lowest states are too close to rank with confidence."]}, "run_times": {"this_property": ["r²SCAN+rVV10 single point with band energies, 5 runs (16 atoms, 225 k-points, spin-polarised): from 58 s (bands at 320 k-points) to 3.3 min (bands at 237 k-points) on 16 vCPUs, summing to 10 min.", "BoltzTraP2, band interpolation and Boltzmann transport, 3 runs (16 atoms, 12 bands): from 2 s (42 irreducible k-points) to 4 s (237 irreducible k-points) on 4 vCPUs (AMD EPYC), summing to 8 s.", "Together these used 2.8 vCPU-hours."]}}